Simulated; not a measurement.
{"formula": "Cu5Au2Ga2", "space_group": "P-1", "property": "relaxed structure and formation energy", "method": {"name": "r²SCAN", "program": "dft", "known_error": "On alloys and other crystals with few anions or none in our tests, it missed measured formation enthalpies by 0.05 eV per atom and volumes by 1.5% on average. Its competing phases and elements may have used any of our builds. Put on one zero, their energies agreed within 0.13 meV per atom in nine of ten, but about one magnetic run in fifty ended in another state."}, "notes": ["DFT took every step of the relaxation. No distortion of lower symmetry was looked for, except any that an order of spins or orbitals brings, so the crystal may be unstable against one.", "The values with spin–orbit coupling rest on a further run, with no atom moved. All the others leave it out.", "The hull is built from a list of measured and predicted phases of these elements, in the same method. Most of those were relaxed by a learned potential and then loosely by DFT, which in a few left the potential's cell as it was.", "In our tests the cohesive energies of 22 transition metals missed by 0.4 eV per atom on average, and a compound carries its elements' errors in proportion.", "The states at the Fermi level are averaged over about 0.1 eV.", "A label such as Cu1 counts that element's sites, in the structure's order.", "The formation energy is relative to fcc Cu, fcc Au and α-Ga.", "Our list of phases has no other structure of this formula, so none was compared."], "caution": "Some of these results are doubtful; see the notes after them.", "structure": {"cell": {"a": 4.905, "b": 5.02, "c": 6.328, "alpha": 89.33, "beta": 68.53, "gamma": 62.66}, "sites": [["Cu", "1a", 0, 0, 0], ["Cu", "2i", 0.0418, 0.6355, 0.7184], ["Cu", "2i", 0.121, 0.117, 0.5996], ["Au", "2i", 0.4723, 0.2055, 0.8463], ["Ga", "2i", 0.4454, 0.35, 0.3102]], "relaxed_in": "r²SCAN", "before_relaxation": {"source": "a calculated one from the Alexandria database", "space_group": "P-1", "cell": {"a": 4.994, "b": 5.09, "c": 6.412, "alpha": 87.94, "beta": 67.96, "gamma": 62.45}, "sites": [["Cu", "1a", 0, 0, 0], ["Cu", "2i", 0.0359, 0.6374, 0.7249], ["Cu", "2i", 0.1103, 0.123, 0.602], ["Au", "2i", 0.4743, 0.1999, 0.8399], ["Ga", "2i", 0.4467, 0.3488, 0.3131]]}}, "values": {"formation_energy_eV_per_atom": -0.031, "energy_above_hull_meV_per_atom": 80, "cohesive_energy_eV_per_atom": 3.59, "band_gap_eV": 0.0, "states_at_fermi_level_per_eV_per_atom": 0.25, "unenhanced_sommerfeld_coefficient_mJ_per_K2_per_mol_of_atoms": 0.58, "density_g_per_cm3": 11.17, "volume_Å3_per_atom": 14.06, "magnetic_order": "none", "formation_energy_with_spin_orbit_eV_per_atom": -0.037, "band_gap_with_spin_orbit_eV": 0.0, "states_at_fermi_level_with_spin_orbit_per_eV_per_atom": 0.25, "dimensions_of_bonding": 3, "is_polar": false, "nearest_neighbours_Å": {"Cu–Ga": 2.43, "Cu–Cu": 2.46, "Au–Ga": 2.57}, "neighbours": {"Cu1": "4 Cu (2 at 2.46 and 2 at 2.51 Å), 2 Ga at 2.47 Å and 4 Au (2 at 2.81 and 2 at 2.84 Å)", "Cu2": "3 Ga (1 at 2.43, 1 at 2.49 and 1 at 2.53 Å), 4 Cu at 2.46 to 2.68 Å and 3 Au (1 at 2.61 and 2 at 2.78 Å)", "Cu3": "6 Cu (5 at 2.51 to 2.68 and 1 at 3.06 Å), 3 Ga (1 at 2.57, 1 at 2.60 and 1 at 2.69 Å) and 3 Au (1 at 2.75, 1 at 2.80 and 1 at 2.88 Å)", "Au": "3 Ga (1 at 2.57, 1 at 2.77 and 1 at 2.97 Å), 8 Cu at 2.61 to 2.88 Å and 1 Au at 2.81 Å", "Ga": "7 Cu at 2.43 to 2.69 Å and 3 Au (1 at 2.57, 1 at 2.77 and 1 at 2.97 Å)"}, "shortest_distances_of_other_pairs_Å": {"Ga–Ga": 3.18}, "lowest_mixture_of_other_formulas": [{"formula": "Cu3Au", "space_group": "Pm-3m", "share_of_atoms": 0.37, "formation_energy_eV_per_atom": -0.041, "structure_is_from": "the Materials Project"}, {"formula": "Cu3Ga", "space_group": "P6_3/mmc", "share_of_atoms": 0.37, "formation_energy_eV_per_atom": -0.105, "structure_is_from": "the Materials Project"}, {"formula": "AuGa", "space_group": "Pnma", "share_of_atoms": 0.259, "formation_energy_eV_per_atom": -0.219, "structure_is_from": "the Materials Project"}], "energy_above_that_mixture_meV_per_atom": 80, "lower_form_from_a_second_start": {"space_group": "P-1", "cell": {"a": 4.9, "b": 4.928, "c": 6.913, "alpha": 101.91, "beta": 82.26, "gamma": 53.27}, "sites": [["Cu", "1a", 0, 0, 0], ["Cu", "2i", 0.0794, 0.6151, 0.6476], ["Cu", "2i", 0.2561, -0.021, 0.551], ["Au", "2i", 0.3893, 0.2312, 0.8817], ["Ga", "2i", 0.381, 0.464, 0.2678]]}}, "notes_on_the_results": {"notes": ["Started from a learned potential's guess instead, DFT relaxes the crystal into another form, with space group P-1 and 13.74 Å³ per atom, which is 45 meV per atom lower, and which the energy above the hull doesn't count.", "Neighbours in that form: Cu1 has 2 Ga at 2.51 Å, 4 Cu (2 at 2.58 and 2 at 3.14 Å) and 6 Au (2 at 2.81, 2 at 2.86 and 2 at 2.88 Å). Cu2 has 3 Ga (1 at 2.52, 1 at 2.54 and 1 at 2.60 Å), 6 Cu at 2.53 to 2.61 Å and 2 Au at 2.64 and 2.74 Å. Cu3 has 3 Ga (1 at 2.48, 1 at 2.53 and 1 at 2.57 Å), 7 Cu (6 at 2.53 to 2.61 and 1 at 3.14 Å) and 2 Au at 2.72 and 2.87 Å. Au has 3 Ga (1 at 2.63, 1 at 2.66 and 1 at 2.77 Å), 7 Cu at 2.64 to 2.88 Å and 2 Au at 2.85 and 2.95 Å. Ga has 7 Cu at 2.48 to 2.60 Å and 3 Au (1 at 2.63, 1 at 2.66 and 1 at 2.77 Å). The shortest Ga–Ga distance is 3.58 Å.", "The other values and the later notes are of the crystal, and not of that form.", "No lower state came from starting with parallel spins."]}, "run_times": {"relaxation_and_ground_state": ["The learned potential PET-MAD, first guess at the structure, which DFT may not use (9 atoms): 16 s on 4 vCPUs (AMD EPYC).", "r²SCAN single point, 4 runs (9 atoms): from 24 s to 40 s (both of those: 80 k-points, spin-polarised) on 4 vCPUs (Intel Xeon), summing to 1.9 min.", "r²SCAN single point, 6 runs (9 atoms): from 15 s (280 k-points, spin-polarised, light settings) to 33 s (770 k-points) on 16 vCPUs (Intel Xeon), summing to 2.1 min.", "r²SCAN relaxation, 5 runs (9 atoms): from 12 s (120 k-points, 5 steps) to 60 s (770 k-points, 6 steps) on 16 vCPUs (Intel Xeon), summing to 2.9 min.", "r²SCAN single point with band energies (9 atoms, 384 k-points, bands at 916 k-points): 31 s on 16 vCPUs (Intel Xeon).", "r²SCAN single point with density of states (9 atoms, 180 k-points, 1,440-point k-mesh for the density of states): 18 s on 16 vCPUs (Intel Xeon).", "r²SCAN+SOC single point with density of states (9 atoms, 180 k-points, 1,440-point k-mesh for the density of states): 97 s on 16 vCPUs (Intel Xeon).", "Together these used 2.1 vCPU-hours."]}}